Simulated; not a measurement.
{"series": "A free film of a compound in the phase non-polar orthorhombic (Pbcn) with (100) faces, 6 layers of cations thick, at -3% biaxial strain, bare", "what_changes": "the compound", "about": "These values are gathered from the members' own records, and the series may have further members that aren't given here. A pair of members is compared in the methods that have both. The methods disagree on it if two put it in opposite orders, each by more than any stated margin, and it's otherwise too close to tell if one is within that margin. Signs are counted likewise. A percentage is null where the mean size is within the margin. Agreement between methods doesn't show that they're right.", "quantities": [{"quantity": "the mean surface energy of its two faces, in J/m²", "methods_and_checks": ["Single points, in VASP unless another code is named, on r²SCAN+rVV10 structures that the learned potential PET-MAD searched, at 0 K with static nuclei. One-shot HSE06 is HSE06's energy and levels on r²SCAN+rVV10's orbitals, without self-consistency. r²SCAN+rVV10's bare surface energies, as means over Wulff shapes, against 17 measured on oxides, nearly all by calorimetry on powders: 28% off on average (our mark is 25%), and 7 are too large in size; the changes between them are 79% off (mark 50%), and 37 of 49 go the right way. This missed our marks. The measurements disagree too: monoclinic ZrO2 has 3.45 J/m² by its heat of solution (Radha et al., 2009), and 1.93 by that of adsorbing water (Drazin and Castro, 2015). r²SCAN+rVV10's shifts of the outer atoms, against 18 from diffraction on TiO2, Al2O3, MgO and ZnO: 64% off on average (our mark is 40%), and 12 are too large in size; 16 of 18 have the right sign. This missed our marks. A search with twice the effort, from another seed, found a lower form, by over 0.02 J/m², in 0 of 40 bare films that keep their phase. The largest gain was 0.00 J/m², or 0% of their mean surface energy. The records give the forms so found, but a film with no such start may have missed as much."], "members": [{"member": "HfO2", "note": "A film that we count as having left this phase is 0.66 J/m² lower in r²SCAN+rVV10. Any faces with which it leaves its phase are passed over, so its faces needn't be those that it has at other thicknesses.", "r²SCAN+rVV10": 2.5, "r²SCAN": 2.271, "PBEsol": 2.065, "LDA": 2.322, "one-shot HSE06": 2.192, "HSE06": 2.185}, {"member": "Hf0.5Zr0.5O2", "note": "A film that we count as having left this phase is 0.63 J/m² lower in r²SCAN+rVV10. Any faces with which it leaves its phase are passed over, so its faces needn't be those that it has at other thicknesses.", "r²SCAN+rVV10": 2.312, "r²SCAN": 2.084, "PBEsol": 1.909, "LDA": 2.164, "one-shot HSE06": 2.015, "HSE06": 2.007}], "agreement": {"margin": 0.02, "all methods": {"on_each_member's_sign": {"agree": 2, "disagree": 0}, "on_each_pair's_order": {"agree": 1, "disagree": 0}}, "r²SCAN against r²SCAN+rVV10": {"on_each_member's_sign": {"agree": 2, "disagree": 0}, "on_each_pair's_order": {"agree": 1, "disagree": 0}, "mean_difference": -0.228, "mean_absolute_difference_as_percent_of_the_mean_size": 9.5, "mean_absolute_difference_in_changes_between_members_as_percent_of_their_mean_size": 0.5}, "PBEsol against r²SCAN+rVV10": {"on_each_member's_sign": {"agree": 2, "disagree": 0}, "on_each_pair's_order": {"agree": 1, "disagree": 0}, "mean_difference": -0.419, "mean_absolute_difference_as_percent_of_the_mean_size": 17.4, "mean_absolute_difference_in_changes_between_members_as_percent_of_their_mean_size": 17.0}, "LDA against r²SCAN+rVV10": {"on_each_member's_sign": {"agree": 2, "disagree": 0}, "on_each_pair's_order": {"agree": 1, "disagree": 0}, "mean_difference": -0.163, "mean_absolute_difference_as_percent_of_the_mean_size": 6.8, "mean_absolute_difference_in_changes_between_members_as_percent_of_their_mean_size": 16.0}, "one-shot HSE06 against r²SCAN+rVV10": {"on_each_member's_sign": {"agree": 2, "disagree": 0}, "on_each_pair's_order": {"agree": 1, "disagree": 0}, "mean_difference": -0.302, "mean_absolute_difference_as_percent_of_the_mean_size": 12.6, "mean_absolute_difference_in_changes_between_members_as_percent_of_their_mean_size": 5.9}, "HSE06 against r²SCAN+rVV10": {"on_each_member's_sign": {"agree": 2, "disagree": 0}, "on_each_pair's_order": {"agree": 1, "disagree": 0}, "mean_difference": -0.31, "mean_absolute_difference_as_percent_of_the_mean_size": 12.9, "mean_absolute_difference_in_changes_between_members_as_percent_of_their_mean_size": 5.3}}}, {"quantity": "the film's energy over the compound's usual crystal, in meV per cation", "methods_and_checks": ["Single points, in VASP unless another code is named, on r²SCAN+rVV10 structures that the learned potential PET-MAD searched, at 0 K with static nuclei. One-shot HSE06 is HSE06's energy and levels on r²SCAN+rVV10's orbitals, without self-consistency. r²SCAN+rVV10's bare surface energies, as means over Wulff shapes, against 17 measured on oxides, nearly all by calorimetry on powders: 28% off on average (our mark is 25%), and 7 are too large in size; the changes between them are 79% off (mark 50%), and 37 of 49 go the right way. This missed our marks. The measurements disagree too: monoclinic ZrO2 has 3.45 J/m² by its heat of solution (Radha et al., 2009), and 1.93 by that of adsorbing water (Drazin and Castro, 2015). r²SCAN+rVV10's shifts of the outer atoms, against 18 from diffraction on TiO2, Al2O3, MgO and ZnO: 64% off on average (our mark is 40%), and 12 are too large in size; 16 of 18 have the right sign. This missed our marks. A search with twice the effort, from another seed, found a lower form, by over 0.02 J/m², in 0 of 40 bare films that keep their phase. The largest gain was 0.00 J/m², or 0% of their mean surface energy. The records give the forms so found, but a film with no such start may have missed as much."], "members": [{"member": "HfO2", "note": "A film that we count as having left this phase is 0.66 J/m² lower in r²SCAN+rVV10. Any faces with which it leaves its phase are passed over, so its faces needn't be those that it has at other thicknesses.", "r²SCAN+rVV10": 880.9, "r²SCAN": 800.1, "PBEsol": 765.5, "LDA": 866.6, "one-shot HSE06": 752.0, "HSE06": 749.7}, {"member": "Hf0.5Zr0.5O2", "note": "A film that we count as having left this phase is 0.63 J/m² lower in r²SCAN+rVV10. Any faces with which it leaves its phase are passed over, so its faces needn't be those that it has at other thicknesses.", "r²SCAN+rVV10": 826.7, "r²SCAN": 751.5, "PBEsol": 723.0, "LDA": 819.9, "one-shot HSE06": 715.4, "HSE06": 714.4}], "agreement": {"margin": 3.0, "all methods": {"on_each_member's_sign": {"agree": 2, "disagree": 0}, "on_each_pair's_order": {"agree": 1, "disagree": 0}}, "r²SCAN against r²SCAN+rVV10": {"on_each_member's_sign": {"agree": 2, "disagree": 0}, "on_each_pair's_order": {"agree": 1, "disagree": 0}, "mean_difference": -78.0, "mean_absolute_difference_as_percent_of_the_mean_size": 9.1, "mean_absolute_difference_in_changes_between_members_as_percent_of_their_mean_size": 10.3}, "PBEsol against r²SCAN+rVV10": {"on_each_member's_sign": {"agree": 2, "disagree": 0}, "on_each_pair's_order": {"agree": 1, "disagree": 0}, "mean_difference": -110.0, "mean_absolute_difference_as_percent_of_the_mean_size": 12.8, "mean_absolute_difference_in_changes_between_members_as_percent_of_their_mean_size": 21.6}, "LDA against r²SCAN+rVV10": {"on_each_member's_sign": {"agree": 2, "disagree": 0}, "on_each_pair's_order": {"agree": 1, "disagree": 0}, "mean_difference": -10.6, "mean_absolute_difference_as_percent_of_the_mean_size": 1.2, "mean_absolute_difference_in_changes_between_members_as_percent_of_their_mean_size": 13.8}, "one-shot HSE06 against r²SCAN+rVV10": {"on_each_member's_sign": {"agree": 2, "disagree": 0}, "on_each_pair's_order": {"agree": 1, "disagree": 0}, "mean_difference": -120.0, "mean_absolute_difference_as_percent_of_the_mean_size": 14.1, "mean_absolute_difference_in_changes_between_members_as_percent_of_their_mean_size": 32.5}, "HSE06 against r²SCAN+rVV10": {"on_each_member's_sign": {"agree": 2, "disagree": 0}, "on_each_pair's_order": {"agree": 1, "disagree": 0}, "mean_difference": -122.0, "mean_absolute_difference_as_percent_of_the_mean_size": 14.3, "mean_absolute_difference_in_changes_between_members_as_percent_of_their_mean_size": 34.9}}}, {"quantity": "the film's gap, in eV", "methods_and_checks": ["Single points, in VASP unless another code is named, on r²SCAN+rVV10 structures that the learned potential PET-MAD searched, at 0 K with static nuclei. One-shot HSE06 is HSE06's energy and levels on r²SCAN+rVV10's orbitals, without self-consistency. The crystals' ionisation energies in HSE06, one-shot or self-consistent, against 9 from photoemission on oxides and GaN: 7% off on average (our mark is 10%), and 3 are too large in size; the changes between them are 71% off (mark 50%), and 24 of 27 go the right way. This missed our marks. A search with twice the effort, from another seed, found a lower form, by over 0.02 J/m², in 0 of 40 bare films that keep their phase. The largest gain was 0.00 J/m², or 0% of their mean surface energy. The records give the forms so found, but a film with no such start may have missed as much. One-shot gaps are wider than self-consistent ones by 10% in TiO2, 32% in CeO2, and within 5% of them in our other compounds that had both."], "members": [{"member": "HfO2", "note": "A film that we count as having left this phase is 0.66 J/m² lower in r²SCAN+rVV10. Any faces with which it leaves its phase are passed over, so its faces needn't be those that it has at other thicknesses.", "r²SCAN+rVV10": 3.84, "one-shot HSE06": 5.05, "HSE06": 4.89}, {"member": "Hf0.5Zr0.5O2", "note": "A film that we count as having left this phase is 0.63 J/m² lower in r²SCAN+rVV10. Any faces with which it leaves its phase are passed over, so its faces needn't be those that it has at other thicknesses.", "r²SCAN+rVV10": 3.67, "one-shot HSE06": 4.87, "HSE06": 4.71}], "agreement": {"margin": 0.05, "all methods": {"on_each_member's_sign": {"agree": 2, "disagree": 0}, "on_each_pair's_order": {"agree": 1, "disagree": 0}}, "one-shot HSE06 against r²SCAN+rVV10": {"on_each_member's_sign": {"agree": 2, "disagree": 0}, "on_each_pair's_order": {"agree": 1, "disagree": 0}, "mean_difference": 1.21, "mean_absolute_difference_as_percent_of_the_mean_size": 32.1, "mean_absolute_difference_in_changes_between_members_as_percent_of_their_mean_size": 5.9}, "HSE06 against r²SCAN+rVV10": {"on_each_member's_sign": {"agree": 2, "disagree": 0}, "on_each_pair's_order": {"agree": 1, "disagree": 0}, "mean_difference": 1.04, "mean_absolute_difference_as_percent_of_the_mean_size": 27.8, "mean_absolute_difference_in_changes_between_members_as_percent_of_their_mean_size": 5.9}}}, {"quantity": "the crystal's ionisation energy through the film's faces, as their mean, in eV", "methods_and_checks": ["Single points, in VASP unless another code is named, on r²SCAN+rVV10 structures that the learned potential PET-MAD searched, at 0 K with static nuclei. One-shot HSE06 is HSE06's energy and levels on r²SCAN+rVV10's orbitals, without self-consistency. The crystals' ionisation energies in HSE06, one-shot or self-consistent, against 9 from photoemission on oxides and GaN: 7% off on average (our mark is 10%), and 3 are too large in size; the changes between them are 71% off (mark 50%), and 24 of 27 go the right way. This missed our marks. A search with twice the effort, from another seed, found a lower form, by over 0.02 J/m², in 0 of 40 bare films that keep their phase. The largest gain was 0.00 J/m², or 0% of their mean surface energy. The records give the forms so found, but a film with no such start may have missed as much. One-shot gaps are wider than self-consistent ones by 10% in TiO2, 32% in CeO2, and within 5% of them in our other compounds that had both."], "members": [{"member": "HfO2", "note": "A film that we count as having left this phase is 0.66 J/m² lower in r²SCAN+rVV10. Any faces with which it leaves its phase are passed over, so its faces needn't be those that it has at other thicknesses.", "r²SCAN+rVV10": 8.18, "one-shot HSE06": 8.92, "HSE06": 8.93}, {"member": "Hf0.5Zr0.5O2", "note": "A film that we count as having left this phase is 0.63 J/m² lower in r²SCAN+rVV10. Any faces with which it leaves its phase are passed over, so its faces needn't be those that it has at other thicknesses.", "r²SCAN+rVV10": 7.94, "one-shot HSE06": 8.68, "HSE06": 8.68}], "agreement": {"margin": 0.05, "all methods": {"on_each_member's_sign": {"agree": 2, "disagree": 0}, "on_each_pair's_order": {"agree": 1, "disagree": 0}}, "one-shot HSE06 against r²SCAN+rVV10": {"on_each_member's_sign": {"agree": 2, "disagree": 0}, "on_each_pair's_order": {"agree": 1, "disagree": 0}, "mean_difference": 0.74, "mean_absolute_difference_as_percent_of_the_mean_size": 9.2, "mean_absolute_difference_in_changes_between_members_as_percent_of_their_mean_size": 0.0}, "HSE06 against r²SCAN+rVV10": {"on_each_member's_sign": {"agree": 2, "disagree": 0}, "on_each_pair's_order": {"agree": 1, "disagree": 0}, "mean_difference": 0.745, "mean_absolute_difference_as_percent_of_the_mean_size": 9.2, "mean_absolute_difference_in_changes_between_members_as_percent_of_their_mean_size": 4.2}}}, {"quantity": "the mean surface stress, in N/m", "methods_and_checks": ["Single points, in VASP unless another code is named, on r²SCAN+rVV10 structures that the learned potential PET-MAD searched, at 0 K with static nuclei. One-shot HSE06 is HSE06's energy and levels on r²SCAN+rVV10's orbitals, without self-consistency. It hasn't been checked against measurements. A search with twice the effort, from another seed, found a lower form, by over 0.02 J/m², in 0 of 40 bare films that keep their phase. The largest gain was 0.00 J/m², or 0% of their mean surface energy. The records give the forms so found, but a film with no such start may have missed as much."], "members": [{"member": "HfO2", "note": "A film that we count as having left this phase is 0.66 J/m² lower in r²SCAN+rVV10. Any faces with which it leaves its phase are passed over, so its faces needn't be those that it has at other thicknesses.", "r²SCAN+rVV10": 8.01}, {"member": "Hf0.5Zr0.5O2", "note": "A film that we count as having left this phase is 0.63 J/m² lower in r²SCAN+rVV10. Any faces with which it leaves its phase are passed over, so its faces needn't be those that it has at other thicknesses.", "r²SCAN+rVV10": 6.04}]}]}